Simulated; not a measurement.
{"formula": "Ag5TeO6", "space_group": "C2/m", "property": "relaxed structure and formation energy", "method": {"name": "r²SCAN", "program": "dft", "known_error": "On oxides and halides in our tests, it missed measured formation enthalpies by 0.07 eV per atom and volumes by 1% on average. Its competing phases and elements may have used any of our builds. Put on one zero, their energies agreed within 0.13 meV per atom in nine of ten, but about one magnetic run in fifty ended in another state."}, "notes": ["A learned potential took the relaxation's first steps, and DFT finished it. No distortion of lower symmetry was looked for, except any that an order of spins or orbitals brings, so the crystal may be unstable against one.", "The values with spin–orbit coupling rest on a further run, with no atom moved. All the others leave it out.", "The hull is built from a list of measured and predicted phases of these elements, in the same method. Most of those were relaxed by a learned potential and then loosely by DFT, which in a few left the potential's cell as it was.", "In our tests the cohesive energies of 22 transition metals missed by 0.4 eV per atom on average, and a compound carries its elements' errors in proportion.", "The states at the Fermi level are averaged over about 0.1 eV.", "A label such as Ag1 counts that element's sites, in the structure's order.", "The formation energy is relative to fcc Ag, trigonal Te and O₂ molecules."], "caution": "Some of these results are doubtful; see the notes after them.", "structure": {"cell": {"a": 6.084, "b": 10.015, "c": 5.943, "beta": 116.1}, "sites": [["Ag", "2a", 0, 0, 0], ["Ag", "4g", 0, 0.3286, 0], ["Ag", "4h", 0, 0.1709, 0.5], ["Te", "2d", 0, 0.5, 0.5], ["O", "4i", 0.2912, 0, 0.67], ["O", "8j", 0.2065, 0.3627, 0.7317]], "relaxed_in": "r²SCAN", "before_relaxation": {"source": "a calculated one from the Alexandria database", "space_group": "C2/m", "cell": {"a": 6.189, "b": 10.236, "c": 6.012, "beta": 115.14}, "sites": [["Ag", "2a", 0, 0, 0], ["Ag", "4g", 0, 0.342, 0], ["Ag", "4h", 0, 0.1745, 0.5], ["Te", "2d", 0, 0.5, 0.5], ["O", "4i", 0.2679, 0, 0.6441], ["O", "8j", 0.1897, 0.363, 0.739]]}}, "values": {"formation_energy_eV_per_atom": -0.478, "energy_above_hull_meV_per_atom": 12, "cohesive_energy_eV_per_atom": 3.28, "band_gap_eV": 0.0, "states_at_fermi_level_per_eV_per_atom": 0.21, "unenhanced_sommerfeld_coefficient_mJ_per_K2_per_mol_of_atoms": 0.49, "density_g_per_cm3": 7.79, "volume_Å3_per_atom": 13.55, "magnetic_order": "none", "formation_energy_with_spin_orbit_eV_per_atom": -0.471, "band_gap_with_spin_orbit_eV": 0.0, "states_at_fermi_level_with_spin_orbit_per_eV_per_atom": 0.21, "dimensions_of_bonding": 3, "is_polar": false, "nearest_neighbours_Å": {"Te–O": 1.94, "Ag–O": 2.26}, "neighbours": {"Ag1": "4 O at 2.26 Å [AgO₄ square, angles 75 to 105°]", "Ag2": "6 O (2 at 2.45, 2 at 2.49 and 2 at 2.63 Å) and 2 Ag at 3.18 Å [AgO₆ octahedron, angles 68 to 101°]", "Ag3": "6 O (2 at 2.35, 2 at 2.38 and 2 at 2.71 Å) and 2 Ag at 3.18 Å", "Te": "6 O (2 at 1.94 and 4 at 1.96 Å) [TeO₆ octahedron]", "O1": "1 Te at 1.94 Å and 4 Ag (2 at 2.35 and 2 at 2.49 Å)", "O2": "1 Te at 1.96 Å and 5 Ag at 2.26 to 2.71 Å"}, "lowest_mixture_of_other_formulas": [{"formula": "Ag6TeO6", "space_group": "R-3", "share_of_atoms": 0.812, "formation_energy_eV_per_atom": -0.48, "structure_is_by_analogy": true}, {"formula": "Ag2TeO4", "space_group": "C2/c", "share_of_atoms": 0.146, "formation_energy_eV_per_atom": -0.679, "structure_is_from": "the Materials Project"}, {"formula": "O2", "space_group": "C2/m", "share_of_atoms": 0.042, "formation_energy_eV_per_atom": -0.028, "structure_is_from": "the Materials Project"}], "energy_above_that_mixture_meV_per_atom": 12}, "notes_on_the_results": {"notes": ["In a separate calculation of its elastic constants at 0 K, a strain lowered the structure's energy, so it came out mechanically unstable. These values are for it undistorted.", "Through its 4 O, Ag1 shares edges with 2 Ag and 2 Te, and corners with 12 Ag (Ag–O–Ag 87 to 162°). Through its 6 O, Ag2 shares edges with 8 Ag and 2 Te, and corners with 6 Ag (Ag–O–Ag 96 to 162°) and 2 Te. Through its 6 O, Ag3 shares edges with 7 Ag and 3 Te, and corners with 8 Ag (Ag–O–Ag 87 to 162°). Through its 6 O, Te shares edges with 12 Ag, and corners with 4 Ag.", "Another structure of this formula, one built by analogy with a form of Ag₅IO₆, in space group R-3c, lies 6 meV per atom below the crystal. That structure has a formation energy of −0.485 eV per atom and 13.4 Å³ per atom, and is listed with 24 atoms in its primitive cell. On its own mesh of k-points, that structure's gap is zero in r²SCAN (a full calculation may find another magnetic order, and a gap that differs by about 1 eV).", "No lower state came from starting with parallel or opposed spins.", "By the formula's charges, there are holes on its Ag or its anions, which r²SCAN may spread too far. So the real crystal may have moments or a gap, as most other salts with such holes do in our calculations."]}, "run_times": {"relaxation_and_ground_state": ["The learned potential PET-MAD, first guess at the structure, which DFT may not use (12 atoms): 10 s on 4 vCPUs (AMD EPYC).", "r²SCAN single point, 2 runs (12 atoms): 9 s (192 k-points, light settings) and 20 s (4×4×4 k-mesh, spin-polarised) on 4 vCPUs (AMD EPYC).", "r²SCAN single point, 8 runs (12 atoms): from 8 s to 14 s (both of those: 192 k-points, spin-polarised, light settings) on 16 vCPUs (AMD EPYC), summing to 83 s.", "r²SCAN relaxation (12 atoms, 240 k-points, 8 steps): 22 s on 16 vCPUs (AMD EPYC).", "r²SCAN single point with band energies (12 atoms, 294 k-points, bands at 402 k-points): 16 s on 16 vCPUs (AMD EPYC).", "r²SCAN single point with density of states (12 atoms, 5×5×5 k-mesh, 10×10×10 k-mesh for the density of states): 13 s on 16 vCPUs (AMD EPYC).", "r²SCAN+SOC single point with density of states (12 atoms, 5×5×5 k-mesh, 10×10×10 k-mesh for the density of states): 49 s on 16 vCPUs (AMD EPYC).", "Together these used 51 vCPU-minutes."]}}